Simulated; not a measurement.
{"formula": "InGaAs2", "space_group": "P-4m2", "property": "surface energy and band edges", "of": {"face": "(0 0 1)", "termination": "half a plane of In, with As at 1.59 Å beneath it as cut"}, "method": {"name": "r²SCAN+rVV10 on a slab, with HSE06 for the band edges that are marked so", "program": "dft", "known_error": "In our tests on ten faces, ionisation energies were on average 0.4 eV off in HSE06 and 0.8 in r²SCAN, and up to 1.1 and 1.7 too low (MgO), and seven faces' affinities 0.3 and 0.4 eV off on average, and up to 0.9 and 1.2; the surface energy is untested."}, "notes": ["The cut leaves half of one plane on each side, and a face that ends in a whole plane can have very different values.", "The cut breaks 11.7 In–As (2.61 Å) bonds per nm², for the two new faces together.", "The slab is bare and stoichiometric. A learned potential (PET-OMat) chose its cut and starting positions, from which r²SCAN+rVV10 relaxed it, with its middle held. A reconstruction may have been missed."], "caution": "Some of these results are doubtful; see the notes after them.", "values": {"surface_energy_J_per_m2": 1.01, "ionisation_energy_eV": 4.53, "electron_affinity_eV": 4.18, "ionisation_energy_hse06_eV": 4.64, "electron_affinity_hse06_eV": 3.94, "gap_at_face_eV": 0.35, "tensile_surface_stress_averaged_over_directions_N_per_m": 0.5, "outer_atoms_move_out_from_slab_middle_A": {"In": -1.14}}, "structure": {"cell": {"a": 4.136, "c": 5.898}, "sites": [["In", "1a", 0, 0, 0], ["Ga", "1c", 0.5, 0.5, 0.5], ["As", "2g", 0, 0.5, 0.2702]], "relaxed_in": "r²SCAN+rVV10", "starting_structure": "a calculated one from the Materials Project", "slab": {"atoms": 32, "thickness_A": 23.6, "surface_cell": {"a": 5.85, "b": 5.85, "gamma": 90.0}}}, "ground_state": {"method": "r²SCAN+rVV10", "program": "dft", "energy_above_hull_meV_per_atom": 23, "magnetic_order": "none"}, "notes_on_the_results": {"notes": ["Relaxing moves In atoms by up to 1.1 Å, so the values are of a face that has rearranged, and may no longer end as it was cut.", "Another cut of this face gives 0.9 J/m².", "The remaining notes are on the crystal's structure and ground state.", "Another structure of this formula, one from Alexandria in space group I-42d, lies 15 meV per atom below the crystal.", "In r²SCAN+rVV10, a gap as narrow as this crystal's is often half the real one, or less."]}, "run_times": {"this_property": ["The learned potential PET-OMat, first guess at the structure, which DFT may not use (4 atoms): 8 s on 4 vCPUs (AMD EPYC).", "The learned potential PET-OMat, screening and relaxations of candidate slabs, 3 runs (at most 128 atoms): from 32 s (1 face) to 2.1 min (12 faces) on 16 vCPUs (AMD EPYC), summing to 3.3 min.", "r²SCAN+rVV10 single point, 13 runs: from 5 s (4 atoms, 315 k-points) to 91 s (24 atoms, 35 k-points, cell with vacuum) on 4 vCPUs, summing to 6.8 min.", "r²SCAN+rVV10 single point, 3 runs (cell with vacuum): from 17 s (32 atoms, 25 k-points) to 60 s (40 atoms, 20 k-points) on 16 vCPUs, summing to 95 s.", "r²SCAN+rVV10 relaxation in a fixed cell, 4 runs (cell with vacuum): from 13 s (16 atoms, 24 k-points, 4 steps) to 26 s (24 atoms, 16 k-points, 5 steps) on 16 vCPUs (AMD EPYC), summing to 75 s.", "r²SCAN+rVV10 relaxation in a fixed cell, 2 runs (cell with vacuum, 5 steps): 5 s (24 atoms, 24 k-points) and 5 s (40 atoms, 12 k-points) on one H100 GPU.", "r²SCAN+rVV10 relaxation in a fixed cell, 2 runs (cell with vacuum, 5 steps): 69 s (24 atoms, 16 k-points) and 1.7 min (28 atoms, 12 k-points) on 4 vCPUs (Intel Xeon 6975P-C).", "r²SCAN+rVV10 single point with band energies, 4 runs (cell with vacuum): from 30 s (32 atoms, 25 k-points, bands at 17 k-points) to 81 s (40 atoms, 20 k-points, bands at 22 k-points) on 16 vCPUs (AMD EPYC), summing to 3.7 min.", "r²SCAN+rVV10 single point with band energies (4 atoms, 245 k-points, bands at 1 k-point): 3 s on 4 vCPUs (AMD EPYC 9R45).", "HSE06 single point with band energies (4 atoms, 245 k-points, bands at 1 k-point): 12 s on 16 vCPUs (AMD EPYC).", "HSE06 single point, 4 runs (cell with vacuum): from 3.7 min (24 atoms, 9 k-points) to 15 min (28 atoms, 6 k-points) on 16 vCPUs (AMD EPYC), summing to 26 min.", "Together these used 10 vCPU-hours and 10 s of an H100.", "These runs were for 4 cuts of its faces together."]}}